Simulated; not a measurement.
{"formula": "Bi2Fe4O9", "space_group": "Pbam", "property": "band gap and magnetic moments under pressure", "method": {"name": "r²SCAN+U (U = 2.5 eV on Fe), from cells of slightly less and more volume with the shape and atoms relaxed, at 0 K", "program": "dft", "known_error": "In our tests of r²SCAN on nine mostly stiff crystals without moments, the gap's dE/d ln V was on average 1.0 eV from the measured one and its dE/dP 7 meV per GPa, though a soft crystal's error per GPa can be many times that, and those tests say nothing of a magnet's slopes."}, "notes": ["The slopes leave out spin–orbit coupling, which can change them.", "The remaining notes are on the crystal's structure and ground state.", "In our tests on oxides, the gap in r²SCAN with a U missed measured ones by 0.5 eV on average, and was about as often too wide as too narrow.", "r²SCAN+U can choose the wrong magnetic order, or give one to a crystal that really has none."], "caution": "Some of these results are doubtful; see the notes after them.", "values": {"gap_slope_with_pressure_meV_per_GPa": -10.5, "gap_slope_with_log_volume_eV": 0.91, "least_direct_gap_slope_with_log_volume_eV": 0.78, "log_moment_slope_with_log_volume": 0.06, "hydrostatic_bulk_modulus_GPa": 87.0}, "measured": ["Measured: bulk modulus 74 GPa (X-ray diffraction in a diamond anvil cell)."], "structure": {"cell": {"a": 8.036, "b": 8.462, "c": 6.036}, "sites": [["Bi", "4g", 0.1796, 0.3245, 0], ["Fe", "4e", 0, 0, 0.2592], ["Fe", "4h", 0.1474, 0.6637, 0.5], ["O", "2d", 0, 0.5, 0.5], ["O", "4g", 0.1503, 0.0692, 0], ["O", "4h", 0.134, 0.0931, 0.5], ["O", "8i", 0.1304, 0.7938, 0.2415]], "relaxed_in": "r²SCAN+U (U = 2.5 eV on Fe)", "starting_structure": "a calculated one from the Materials Project"}, "ground_state": {"method": "r²SCAN+U", "program": "dft", "energy_above_hull_meV_per_atom": 0, "band_gap_eV": 2.6, "band_gap_with_spin_orbit_eV": 2.54, "magnetic_order": "antiferromagnetic"}, "notes_on_the_results": {"notes": ["With 2% less and more volume (steps of 0.02 in ln V), and the shape and atoms relaxed, in the same magnetic order, the pressure changes by +1.79 and −1.69 GPa, which is a bulk modulus of 87.0 GPa. Each 1% of volume changes a by 0.51%, b by 0.27% and c by 0.22%.", "The r²SCAN+U gap changes by −21 meV when squeezed and by +16 meV when stretched, so dE/d ln V is 0.91 eV and dE/dP is −10.5 meV per GPa.", "The least direct gap changes by −18 meV when squeezed and by +14 meV when stretched, so its dE/d ln V is 0.78 eV and its dE/dP is −9.0 meV per GPa.", "The integral of the spin density's size, which is 1.20 μB per atom, changes by −0.12% when squeezed and by +0.12% when stretched, so d ln m/d ln V is 0.06.", "A slope of under 1 eV in the volume is within the method's error, so even its sign is unsure.", "The remaining notes are on the crystal's structure and ground state.", "The crystal's relaxation began in space group Pnma with 60 atoms in the primitive cell, and ended within 0.03 Å of the higher symmetry of space group Pbam.", "In its magnetic order, a distortion shifts atoms by up to 0.01 Å, which is averaged out in the structure that is given."]}, "run_times": {"this_property": ["r²SCAN+U relaxation in a fixed cell, 2 runs (120 atoms, 45 k-points, spin-polarised): 4.4 min (1 step) and 20 min (6 steps) on 16 vCPUs (AMD EPYC).", "r²SCAN+U relaxation in a fixed cell, 4 runs (120 atoms, 45 k-points, spin-polarised): from 5.5 min (4 steps) to 11 min (6 steps) on 32 vCPUs (AMD EPYC), summing to 31 min.", "r²SCAN+U single point, 3 runs (60 atoms, 54 k-points, spin-polarised): 59 to 79 s each on 16 vCPUs (AMD EPYC), summing to 3.4 min.", "r²SCAN+U single point with band energies, 3 runs (60 atoms, 54 k-points, bands at 28 k-points, spin-polarised): 1.9 to 2.7 min each on 16 vCPUs (AMD EPYC), summing to 6.6 min.", "Together these used 26 vCPU-hours."]}}